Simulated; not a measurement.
{"step": "Rh(acac)3* + O* → Rh(acac)2* + CH3C(O)2CHC(CH3)O*", "covered_by": "O*, 10 in the cell, or 5.6 a nm²", "abbreviations": {"acac": "acetylacetonate, C5H7O2"}, "face": "Rh(211)", "about": "Part of a network of reactions for the thermal atomic layer deposition of Rh on itself. The slab was cut from the crystal at rev-vdW-DF2's lattice (a = 3.811 Å), and is 8.4 Å thick, with its lowest 50% of atoms held. It has (111) terraces three atoms wide, between (100) steps. In rev-vdW-DF2's tests of this slab with Cl, CO and an adatom, a finer k-mesh than the energies' moved an energy of adsorption by up to 0.02 eV (1.3%), a wider cell (where the site was the same) by 0.006 eV (0.4%), and more held layers by 0.03 eV (1.7%), where the percentages are of those energies' mean size. The clean slab has no moment in rev-vdW-DF2, but r²SCAN+rVV10 has a magnetic state that is 2 meV an atom lower, which isn't used.", "method": "Plane-wave PAW DFT in our DFT code. rev-vdW-DF2 made the structures and vibrations, from starts that learned potentials proposed, and r²SCAN+rVV10, optB88-vdW and RPBE are single points on those structures. optB88-vdW is close kin to rev-vdW-DF2, so their agreement shows little. RPBE has no dispersion, so it binds large fragments too weakly, to the slab and to each other. A star marks what is adsorbed. Energies are electronic, with no zero-point energy unless they say so. PET-MAD ran with D3 dispersion. The slab is Rh120, with its lowest 60 atoms held, in a cell of 1.78 nm² by 30 Å, with a dipole correction. Its k-mesh is 2×2 shifted for structures and 2×2 shifted for energies, which are extrapolated from a Gaussian smearing of 0.2 eV. Each energy had a search for lower electronic states. rev-vdW-DF2's also tested for a magnet, and the other methods have spin only where it found one. In a bond or a structure the slab's atoms are marked (s) and the layer's (l), and z is from the slab's highest atom under the layer alone. Atoms count as bonded within 1.22 times the sum of their covalent radii plus 0.1 Å, and hollows of different stacking aren't told apart. Wavenumbers are with the slab held still, so by the reduced mass the stretch of a bond to one of its atoms is too low, by up to about half where that atom is much the lighter. The layer is held still too, so the stretch of a heavy atom's bond to one of its light atoms can be several times too low. The layer's copies are spectators, and whatever the equation names is added to them. Every structure has that same count, which stay whole on the slab but are arranged anew, and its energy is taken against the layer alone, as its own search arranged it, which needn't be the lowest way. What is added can squeeze the spectators into the rest of a small cell, which can cost more than on a wide face at this coverage. Only a metal atom that is added, bare or in a complex, may bond to spectators, and not if one of its ligands is their like. Any other bond to one counts as another species, and so as another step. Whether such a layer would form, or last at a process's temperature, isn't tested here. Each reactant and product is at its lowest found, in a cell of its own with the whole layer. But Rh(acac)3* was sought by landing the free molecule, so a lower form may lie behind a barrier. A path may pass through such a form, and the values still count from the given one.", "the_layer_alone_in_rev-vdW-DF2": {"copies_by_their_bonds": {"O to 3 Rh": 10}}, "search": "The learned potential PET-MAD began 64 scans, and refined the lowest.", "known_errors": ["Against 15 barriers of small molecules on Ru, Rh, Ir and NiAl, derived from measurements (three are those of functionals that match molecular beams, one of them RPBE), the mean absolute error was 0.41 eV (46% of the mean size) in rev-vdW-DF2, 0.50 (55%) in r²SCAN+rVV10, 0.35 (39%) in optB88-vdW and 0.16 (18%) in RPBE. On average rev-vdW-DF2 put the 7 from the gas 0.56 eV (77%) too low, the 5 splittings on the surface 0.29 eV (31%) too low and the 3 recombinations 0.28 eV (22%) too high. In rev-vdW-DF2, 29 differences between them of over 0.2 eV (0.87 on average) were 58% off, and 86% had the right sign. So rev-vdW-DF2 missed our pass mark (0.2 eV and 25%, with differences under 50% off and 85% right in sign). RPBE met it. Trends between faces are barely tested. No measured case had a halogen, a precursor or a large ligand, or was on Mo or a silicide.", "In all 26 whole reactions that were checked against tabulated enthalpies (of metal halides, carbonyls and RuO₄), all four methods put the way from the gaseous precursor to the film too far uphill, by a mean 1.6 to 1.9 eV a molecule (47% to 57% of the mean size). Their spread doesn't show this error, and how it's shared among the steps is unknown.", "That check is of clean faces. Among spectators only two values were checked, water's binding among O on Ru and CO's barrier to burning among O on Rh (with 0.44 of a layer, against the measured 0.5), and the mean absolute error was 0.18 eV (20% of the mean size) in rev-vdW-DF2, 0.33 (37%) in r²SCAN+rVV10, 0.18 (21%) in optB88-vdW and 0.27 (30%) in RPBE. These are too few for a pass.", "A lower arrangement may exist. A fragment that is no step's reactant has seldom had such a start.", "Of 161 random states and tops on covered faces, a search twice as long from another seed found one lower by over 0.1 eV for 29 (18%), by 1.12 eV at most, and only a higher one for 25. It found one for 1 of the 2 that had none.", "In 14 random cases with no spin in the narrower cells, VASP's r²SCAN+rVV10 gave the saddles' heights over their two ends within 0.008 eV of this program's on average (1.0% of their mean size), and 0.04 eV at worst."], "outcome": "Its barrier is unknown, which doesn't show that the step is slow. DFT converged no saddle on the lowest proposed path, and gave no sound estimate of its top.", "run_times": ["a search for a fragment's layers with the learned potential PET-MAD (160 atoms): 5,590 s on 16 vCPUs (Intel Xeon).", "anneals by molecular dynamics, and relaxations with a learned potential, and not DFT (130 atoms): 33 s on one shared H100.", "relaxations with a learned potential, and not DFT (130 atoms): 1 s on one shared H100.", "rev-vdW-DF2 relaxation of a slab in our DFT code, 4 runs (130 atoms): 107 to 210 s each on 16 vCPUs (AMD EPYC, Intel Xeon).", "rev-vdW-DF2 single point on a slab in our DFT code, with a search for lower electronic states, 3 runs (130 atoms): 101 to 769 s each on 16 vCPUs (AMD EPYC).", "a search for a fragment's poses with the learned potential PET-MAD (163 atoms): 2,488 s on 16 vCPUs (AMD EPYC).", "a search for a step's saddles with the learned potential PET-MAD, 2 runs (164 to 174 atoms): 7,678 to 8,014 s each on 16 vCPUs (AMD EPYC, Intel Xeon).", "a search for a fragment's poses among spectators with the learned potential PET-MAD (173 atoms): 1,231 s on 16 vCPUs (AMD EPYC).", "rev-vdW-DF2 search for a saddle and its ends in our DFT code, with the learned potential PET-MAD choosing the steps (174 atoms): 25,416 s on 16 vCPUs (Intel Xeon).", "r²SCAN+rVV10 single point on a slab in our DFT code, with a search for lower electronic states (130 atoms): 459 s on 16 vCPUs (Intel Xeon).", "optB88-vdW single point on a slab in our DFT code, with a search for lower electronic states (130 atoms): 178 s on 16 vCPUs (Intel Xeon).", "RPBE single point on a slab in our DFT code, with a search for lower electronic states (130 atoms): 77 s on 16 vCPUs (AMD EPYC).", "rev-vdW-DF2 relaxation of a held top in our DFT code, with the learned potential PET-MAD choosing the steps (174 atoms): 1,110 s on 16 vCPUs (Intel Xeon)."]}